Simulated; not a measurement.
{"series": "The ions of RhFₙ(NH2), in the gas", "what_changes": "the number of F ligands, n", "about": "These values are gathered from the members' own records, and the series may have further members that aren't given here. A pair of members is compared in the methods that have both. The methods disagree on it if two put it in opposite orders, each by more than any stated margin, and it's otherwise too close to tell if one is within that margin. Signs are counted likewise. A percentage is null where the mean size is within the margin. Agreement between methods doesn't show that they're right.", "quantities": [{"quantity": "the vertical ionisation energy, in eV", "methods_and_checks": ["Single points in PySCF, in a triple-zeta basis with diffuse functions (quadruple zeta for CCSD(T)), on ωB97X-D3(BJ) structures, with a shared spin–orbit shift and, unless the value is vertical, zero-point energy. A member may never have been made. The check that follows covers only the members that are marked as within it. On 24 measured vertical ionisation energies of transition metals' compounds (d⁰ and d¹⁰ halides and oxides, metallocenes and two carbonyls), ωB97M-V is off by a mean of 0.22 eV (2.3%), which passes the limit of 5% that was set beforehand, as do its trends."], "members": [{"member": "Rh(NH2)", "ωB97M-V": 7.51, "PBE0-D3(BJ)": 7.4, "r²SCAN-D4": 7.4, "B2GP-PLYP-D3(BJ)": 7.48, "CCSD(T)": 7.5}, {"member": "RhF(NH2)", "note": "In ωB97M-V, RhF(NH2)⁺ at the neutral's structure is a mixture of spins (⟨S²⟩ is 2.60, against 2.00 for a pure triplet), and no energy is corrected for that. The doublet of RhF(NH2) lies too close to its quartet to be sure of its spin.", "ωB97M-V": 9.3, "PBE0-D3(BJ)": 9.23, "r²SCAN-D4": 9.07, "B2GP-PLYP-D3(BJ)": 9.42, "CCSD(T)": 9.3}, {"member": "RhF2(NH2)", "note": "The methods disagree on the spin of RhF2(NH2): the singlet is lower in B2GP-PLYP-D3(BJ), by up to 0.12 eV. The relaxed RhF2(NH2) is taken as the triplet in every method.", "ωB97M-V": 10.13, "PBE0-D3(BJ)": 9.94, "r²SCAN-D4": 9.61, "B2GP-PLYP-D3(BJ)": 10.22, "CCSD(T)": 10.17}], "agreement": {"margin": 0.05, "all methods": {"on_each_member's_sign": {"agree": 3, "disagree": 0}, "on_each_pair's_order": {"agree": 3, "disagree": 0}}, "PBE0-D3(BJ) against ωB97M-V": {"on_each_member's_sign": {"agree": 3, "disagree": 0}, "on_each_pair's_order": {"agree": 3, "disagree": 0}, "mean_difference": -0.123, "mean_absolute_difference_as_percent_of_the_mean_size": 1.4, "mean_absolute_difference_in_changes_between_members_as_percent_of_their_mean_size": 4.6}, "r²SCAN-D4 against ωB97M-V": {"on_each_member's_sign": {"agree": 3, "disagree": 0}, "on_each_pair's_order": {"agree": 3, "disagree": 0}, "mean_difference": -0.287, "mean_absolute_difference_as_percent_of_the_mean_size": 3.2, "mean_absolute_difference_in_changes_between_members_as_percent_of_their_mean_size": 15.6}, "B2GP-PLYP-D3(BJ) against ωB97M-V": {"on_each_member's_sign": {"agree": 3, "disagree": 0}, "on_each_pair's_order": {"agree": 3, "disagree": 0}, "mean_difference": 0.06, "mean_absolute_difference_as_percent_of_the_mean_size": 0.9, "mean_absolute_difference_in_changes_between_members_as_percent_of_their_mean_size": 5.7}, "CCSD(T) against ωB97M-V": {"on_each_member's_sign": {"agree": 3, "disagree": 0}, "on_each_pair's_order": {"agree": 3, "disagree": 0}, "mean_difference": 0.01, "mean_absolute_difference_as_percent_of_the_mean_size": 0.2, "mean_absolute_difference_in_changes_between_members_as_percent_of_their_mean_size": 1.9}}}, {"quantity": "the adiabatic ionisation energy, in eV", "methods_and_checks": ["Single points in PySCF, in a triple-zeta basis with diffuse functions (quadruple zeta for CCSD(T)), on ωB97X-D3(BJ) structures, with a shared spin–orbit shift and, unless the value is vertical, zero-point energy. A member may never have been made. Each ion has the lowest form that any start reached. Other isomers weren't searched for, and may lie lower. The check that follows covers only the members that are marked as within it. On 23 measured adiabatic ionisation energies of transition metals' compounds (small oxides, carbonyls, Cp compounds and three monofluorides), ωB97M-V is off by a mean of 0.22 eV (2.9%), which passes the limit of 5% that was set beforehand, as do its trends."], "members": [{"member": "Rh(NH2)", "ωB97M-V": 7.52, "PBE0-D3(BJ)": 7.41, "r²SCAN-D4": 7.42, "B2GP-PLYP-D3(BJ)": 7.5, "CCSD(T)": 7.52}, {"member": "RhF(NH2)", "note": "The doublet of RhF(NH2) lies too close to its quartet to be sure of its spin. The singlet of RhF(NH2)⁺ lies too close to its triplet to be sure of its spin. Its own record has more doubts.", "ωB97M-V": 9.16, "PBE0-D3(BJ)": 9.04, "r²SCAN-D4": 8.83, "B2GP-PLYP-D3(BJ)": 9.25, "CCSD(T)": 9.09}, {"member": "RhF2(NH2)", "note": "The methods disagree on the spin of RhF2(NH2): the singlet is lower in B2GP-PLYP-D3(BJ), by up to 0.12 eV. The relaxed RhF2(NH2) is taken as the triplet in every method. The doublet of RhF2(NH2)⁺ lies too close to its quartet to be sure of its spin.", "ωB97M-V": 9.81, "PBE0-D3(BJ)": 9.62, "r²SCAN-D4": 9.39, "B2GP-PLYP-D3(BJ)": 9.88, "CCSD(T)": 9.82}], "agreement": {"margin": 0.05, "all methods": {"on_each_member's_sign": {"agree": 3, "disagree": 0}, "on_each_pair's_order": {"agree": 3, "disagree": 0}}, "PBE0-D3(BJ) against ωB97M-V": {"on_each_member's_sign": {"agree": 3, "disagree": 0}, "on_each_pair's_order": {"agree": 3, "disagree": 0}, "mean_difference": -0.14, "mean_absolute_difference_as_percent_of_the_mean_size": 1.6, "mean_absolute_difference_in_changes_between_members_as_percent_of_their_mean_size": 3.5}, "r²SCAN-D4 against ωB97M-V": {"on_each_member's_sign": {"agree": 3, "disagree": 0}, "on_each_pair's_order": {"agree": 3, "disagree": 0}, "mean_difference": -0.283, "mean_absolute_difference_as_percent_of_the_mean_size": 3.2, "mean_absolute_difference_in_changes_between_members_as_percent_of_their_mean_size": 14.0}, "B2GP-PLYP-D3(BJ) against ωB97M-V": {"on_each_member's_sign": {"agree": 3, "disagree": 0}, "on_each_pair's_order": {"agree": 3, "disagree": 0}, "mean_difference": 0.0467, "mean_absolute_difference_as_percent_of_the_mean_size": 0.7, "mean_absolute_difference_in_changes_between_members_as_percent_of_their_mean_size": 4.8}, "CCSD(T) against ωB97M-V": {"on_each_member's_sign": {"agree": 3, "disagree": 0}, "on_each_pair's_order": {"agree": 3, "disagree": 0}, "mean_difference": -0.02, "mean_absolute_difference_as_percent_of_the_mean_size": 0.3, "mean_absolute_difference_in_changes_between_members_as_percent_of_their_mean_size": 3.5}}}, {"quantity": "the adiabatic electron affinity, in eV", "methods_and_checks": ["Single points in PySCF, in a triple-zeta basis with diffuse functions (quadruple zeta for CCSD(T)), on ωB97X-D3(BJ) structures, with a shared spin–orbit shift and, unless the value is vertical, zero-point energy. A member may never have been made. Each ion has the lowest form that any start reached. Other isomers weren't searched for, and may lie lower. The check that follows covers only the members that are marked as within it. On 36 measured adiabatic electron affinities of transition metals' compounds (mostly oxides and carbonyls, with only two halides), ωB97M-V is off by a mean of 0.20 eV (9.8%), which passes the limit of 12% that was set beforehand, as do its trends."], "members": [{"member": "Rh(NH2)", "note": "In ωB97M-V, Rh(NH2)⁻ is a mixture of spins (⟨S²⟩ is 0.96, against 0.75 for a pure doublet), and no energy is corrected for that.", "ωB97M-V": 0.68, "PBE0-D3(BJ)": 0.74, "r²SCAN-D4": 0.86, "B2GP-PLYP-D3(BJ)": 0.69, "CCSD(T)": 0.92}, {"member": "RhF(NH2)", "note": "The doublet of RhF(NH2) lies too close to its quartet to be sure of its spin.", "ωB97M-V": 1.97, "PBE0-D3(BJ)": 1.85, "r²SCAN-D4": 1.94, "B2GP-PLYP-D3(BJ)": 2.1, "CCSD(T)": 2.14}, {"member": "RhF2(NH2)", "note": "The methods disagree on the spin of RhF2(NH2): the singlet is lower in B2GP-PLYP-D3(BJ), by up to 0.12 eV. The relaxed RhF2(NH2) is taken as the triplet in every method.", "ωB97M-V": 2.71, "PBE0-D3(BJ)": 2.49, "r²SCAN-D4": 2.36, "B2GP-PLYP-D3(BJ)": 2.69, "CCSD(T)": 2.71}], "agreement": {"margin": 0.05, "all methods": {"on_each_member's_sign": {"agree": 3, "disagree": 0}, "on_each_pair's_order": {"agree": 3, "disagree": 0}}, "PBE0-D3(BJ) against ωB97M-V": {"on_each_member's_sign": {"agree": 3, "disagree": 0}, "on_each_pair's_order": {"agree": 3, "disagree": 0}, "mean_difference": -0.0933, "mean_absolute_difference_as_percent_of_the_mean_size": 7.5, "mean_absolute_difference_in_changes_between_members_as_percent_of_their_mean_size": 13.8}, "r²SCAN-D4 against ωB97M-V": {"on_each_member's_sign": {"agree": 3, "disagree": 0}, "on_each_pair's_order": {"agree": 3, "disagree": 0}, "mean_difference": -0.0667, "mean_absolute_difference_as_percent_of_the_mean_size": 10.4, "mean_absolute_difference_in_changes_between_members_as_percent_of_their_mean_size": 26.1}, "B2GP-PLYP-D3(BJ) against ωB97M-V": {"on_each_member's_sign": {"agree": 3, "disagree": 0}, "on_each_pair's_order": {"agree": 3, "disagree": 0}, "mean_difference": 0.04, "mean_absolute_difference_as_percent_of_the_mean_size": 3.0, "mean_absolute_difference_in_changes_between_members_as_percent_of_their_mean_size": 7.4}, "CCSD(T) against ωB97M-V": {"on_each_member's_sign": {"agree": 3, "disagree": 0}, "on_each_pair's_order": {"agree": 3, "disagree": 0}, "mean_difference": 0.137, "mean_absolute_difference_as_percent_of_the_mean_size": 7.6, "mean_absolute_difference_in_changes_between_members_as_percent_of_their_mean_size": 11.8}}}, {"quantity": "the peak of the total cross section for ionisation by electrons, in Å²", "methods_and_checks": ["The binary-encounter-Bethe (BEB) model, on PySCF's Hartree–Fock orbitals with its threshold moved to DFT's ionisation energy, or on G₀W₀'s levels from ωB97X-D3(BJ). Both have core potentials beyond Ne. On 1 measured peak cross section of a transition metal's compound, BEB on Hartree–Fock's levels is off by 0.30 Å² (2.0%), but that is too few to judge."], "members": [{"member": "Rh(NH2)", "BEB on Hartree–Fock's levels": 9.27, "BEB on G₀W₀'s levels": 11.5}, {"member": "RhF(NH2)", "note": "The doublet of RhF(NH2) lies too close to its quartet to be sure of its spin.", "BEB on Hartree–Fock's levels": 8.13, "BEB on G₀W₀'s levels": 10.2}, {"member": "RhF2(NH2)", "note": "The methods disagree on the spin of RhF2(NH2): the singlet is lower in B2GP-PLYP-D3(BJ), by up to 0.12 eV. The relaxed RhF2(NH2) is taken as the triplet in every method.", "BEB on Hartree–Fock's levels": 8.93, "BEB on G₀W₀'s levels": 10.9}], "agreement": {"BEB on G₀W₀'s levels against BEB on Hartree–Fock's levels": {"on_each_member's_sign": {"agree": 3, "disagree": 0}, "on_each_pair's_order": {"agree": 3, "disagree": 0}, "mean_difference": 2.09, "mean_absolute_difference_as_percent_of_the_mean_size": 23.8, "mean_absolute_difference_in_changes_between_members_as_percent_of_their_mean_size": 22.8}}}, {"quantity": "the mean static electronic polarisability, in Å³", "methods_and_checks": ["ωB97M-V without its VV10 term, in PySCF, with all electrons in x2c-TZVPPall and diffuse functions. The polarisability is the electronic part alone, from the dipole in small static fields. The check that follows covers only the members that are marked as within it. On 16 measured polarisabilities (of hydrides, halides, three metallocenes and OsO4), ωB97M-V is off by a mean of 0.31 Å³ (3.6%), which passes the limit of 6% that was set beforehand, as do its trends."], "members": [{"member": "Rh(NH2)", "ωB97M-V": 6.98}, {"member": "RhF(NH2)", "note": "The doublet of RhF(NH2) lies too close to its quartet to be sure of its spin.", "ωB97M-V": 7.02}, {"member": "RhF2(NH2)", "note": "The methods disagree on the spin of RhF2(NH2): the singlet is lower in B2GP-PLYP-D3(BJ), by up to 0.12 eV. The relaxed RhF2(NH2) is taken as the triplet in every method.", "ωB97M-V": 7.0}]}]}